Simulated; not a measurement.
{"formula": "Ag2FeInO4", "space_group": "P-3m1", "property": "magnetic ordering temperature, exchange couplings and magnons", "method": {"name": "r²SCAN+U (U = 2.5 eV on Fe) fit to collinear orders' energies, with a classical Monte Carlo", "program": "The DFT code and UppASD 6.0.2", "known_error": "On oxides and fluorides with a U it was mostly too low, and came within a quarter of the measured ordering temperature for 7 of 9 in our first test but only 1 of 11 in a second, where it gave 0.1 to 2 times the measured one, and it was far too high for a ferromagnetic iodide."}, "notes": ["These values belong to the calculated collinear order, which may well not be the real one, and another order would have others.", "The couplings are from the energies of collinear orders, with the relaxed crystal held. 14 runs were made, in cells of up to 32 atoms. The k-meshes have 24 to 49 points. The order's distortion, which is averaged out of the structure, is left out of these runs too. It lowers the calculated order, so the model can understate that order's stability and its ordering temperature.", "The model leaves out anisotropy, which can hold a collinear order against a small gain.", "The Curie–Weiss temperature is much rougher than an ordering temperature, and can have the wrong sign where couplings compete.", "A coupling's neighbours are the number of such pairs that an atom of its first site has, on average.", "With the same couplings, quantum spins S would have mean-field and Curie–Weiss temperatures (S + 1)/S times as large as these classical ones.", "With a U the couplings and magnons may still be too strong. Classical spins order too low, which can hide that in the temperature.", "The remaining notes are on the crystal's structure and ground state.", "In our tests on oxides, the gap in r²SCAN with a U missed measured ones by 0.5 eV on average, and was about as often too wide as too narrow.", "r²SCAN+U can choose the wrong magnetic order, or give one to a crystal that really has none."], "caution": "Some of these results are doubtful; see the notes after them.", "values": {"neel_temperature_K": null, "mean_field_temperature_K": null, "curie_weiss_temperature_K": -107, "model_keeps_the_order": false, "magnon_bandwidth_meV": null, "mean_spins_with_what_they_induce_μB": {"Fe": 5.0}, "chief_couplings": [{"pair": "Fe–Fe", "distance_Å": 3.17, "neighbours": 6, "spins": "67% opposed", "J_meV": -2.81}, {"pair": "Fe–Fe", "distance_Å": 5.49, "neighbours": 6, "spins": "33% opposed", "J_meV": -0.55}, {"pair": "Fe–Fe", "distance_Å": 6.34, "neighbours": 6, "spins": "67% opposed", "J_meV": -1.25}]}, "structure": {"cell": {"a": 3.168, "c": 12.535}, "sites": [["Ag", "2d", "1/3", "2/3", 0.2431], ["Fe", "1a", 0, 0, 0], ["In", "1b", 0, 0, 0.5], ["O", "2d", "1/3", "2/3", 0.0772], ["O", "2d", "1/3", "2/3", 0.4097]], "relaxed_in": "r²SCAN+U (U = 2.5 eV on Fe)", "starting_structure": "a calculated one from the Open Quantum Materials Database"}, "ground_state": {"method": "r²SCAN+U", "program": "dft", "energy_above_hull_meV_per_atom": 28, "magnetic_order": "antiferromagnetic"}, "notes_on_the_results": {"notes": ["They are fitted to E = −Σ J e·e over pairs of unit vectors, so a positive J favours parallel spins. There are 4 couplings, out to 12.5 Å, which take in those of longer bonds. Of the couplings, 1 is too small to tell from none, and taken as none. The fit misses the energies by 0.01 meV per spin, where those energies span 17 meV per spin.", "All of one atom's couplings add up to: Fe +7.01 meV. In such a sum each counts as positive where it favours this order. In the model, parallel spins lie 17 meV per spin above this order, with the structure held.", "Cooled in UppASD, the model ends in a spiral or canted state, 0.92 meV per spin below this order. That gain is 20.8% of the cooled state's energy. In that state the Fe–Fe pairs at 3.17 Å that are parallel in this order have a mean cosine of −0.50, and the Fe–Fe pairs at 3.17 Å that are opposed in this order have a mean cosine of −0.50.", "In a classical Monte Carlo (UppASD) the cooled state orders at 13 K, against 34 K in mean field. Since that state isn't the collinear order that was calculated, neither of its temperatures is given as a value. In one direction its order has next to no stiffness, since its layers or chains are hardly coupled or since couplings cancel, and a lone layer or chain of such spins never quite orders. So the Monte Carlo's figure is only an estimate: the temperature at which the order spreads across the finite sample that was simulated, or across one of its layers. Whether and where the real crystal orders would depend on its anisotropy and on quantum fluctuations, which are left out.", "The remaining notes are on the crystal's structure and ground state.", "In its magnetic order, a distortion shifts atoms by up to 0.01 Å, which is averaged out in the structure that is given."]}, "run_times": {"this_property": ["r²SCAN+U single point, 8 runs (32 atoms, spin-polarised): from 9 s (25 k-points) to 17 s (24 k-points) on 16 vCPUs (AMD EPYC), summing to 1.8 min.", "r²SCAN+U single point, 6 runs (16 atoms, spin-polarised): from 11 s (49 k-points) to 19 s (48 k-points) on 4 vCPUs (AMD EPYC), summing to 94 s.", "UppASD, classical Heisenberg Monte Carlo temperature scan with the model's ground state (4 spins and 36 couplings per cell, supercells of some thousands of spins): 48 s on 16 vCPUs (AMD EPYC).", "Together these used 48 vCPU-minutes."]}}